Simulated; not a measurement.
{"series": "Knocking atoms off hydroxylated MgO(111), with 13.1 bridging OH per nm², along the normal", "what_changes": "the kicked atoms", "about": "These values are gathered from the members' own records, and the series may have further members that aren't given here. A pair of members is compared in the methods that have both. The methods disagree on it if two put it in opposite orders, each by more than any stated margin, and it's otherwise too close to tell if one is within that margin. Signs are counted likewise. A percentage is null where the mean size is within the margin. Agreement between methods doesn't show that they're right.", "quantities": [{"quantity": "the least kick that takes it off, in eV", "methods_and_checks": ["Molecular dynamics in r²SCAN in VASP, on few k-points, with each threshold found to within 3%. Where surfaces are compared, each has one site, chosen for its few bonds to the host, and beside a foreign atom if any is. It needn't be the easiest site. A group's atoms all get the same velocity, and the threshold for a recoil of just one of them could be quite different. A sample was searched again in other functionals. Three thresholds in r²SCAN were checked against electron-beam damage. A threshold's largest part is the energy to free an atom, which was checked by 24 elements' cohesive energies, without zero-point or spin–orbit terms. In r²SCAN those are a mean of 0.36 eV (6%) off, and the differences between elements 0.51 eV (25%), of which 94% have the right sign. The three thresholds meet the marks that were set beforehand, and those differences miss theirs, of 20%. Neither check has a surface of this sort, so it's unchecked."], "members": [{"member": "H from atom 98, with 1 bond to O", "r²SCAN": 5.5}, {"member": "Mg from atom 72, with 6 bonds to O", "note": "It probably has to squeeze past another atom. Its own record lists doubts.", "r²SCAN": 21.5, "PBEsol": 19.9, "RPBE": 19.3}, {"member": "OH from atom 84, with 3 bonds to Mg", "note": "Its own record lists doubts.", "r²SCAN": 6.82}]}, {"quantity": "the frozen removal energy, in eV", "methods_and_checks": ["In VASP, on few k-points. The energy to take the kicked atoms far away with every atom frozen, theirs and the slab's, as single points on the r²SCAN structure. The slab and the free atoms are each neutral, and each the lowest that a few starting spins led to. The other methods start from r²SCAN's electronic states, and only rVV10 has long-range dispersion. Nothing relaxes, so it's more than a desorption energy. It can't be measured."], "members": [{"member": "H from atom 98, with 1 bond to O", "r²SCAN": 5.34, "r²SCAN+rVV10": 5.37, "PBEsol": 5.53, "RPBE": 5.2, "HSE06": 5.38}, {"member": "Mg from atom 72, with 6 bonds to O", "note": "Its own record lists doubts.", "r²SCAN": 12.16, "r²SCAN+rVV10": 12.32, "PBEsol": 11.42, "RPBE": 10.19, "HSE06": 12.64}, {"member": "OH from atom 84, with 3 bonds to Mg", "note": "Its own record lists doubts.", "r²SCAN": 6.0, "r²SCAN+rVV10": 6.08, "PBEsol": 5.99, "RPBE": 5.23, "HSE06": 5.77}], "agreement": {"margin": 0.1, "all methods": {"on_each_member's_sign": {"agree": 3, "disagree": 0}, "on_each_pair's_order": {"agree": 2, "disagree": 0, "too_close_to_tell": 1}}, "r²SCAN+rVV10 against r²SCAN": {"on_each_member's_sign": {"agree": 3, "disagree": 0}, "on_each_pair's_order": {"agree": 3, "disagree": 0}, "mean_difference": 0.09, "mean_absolute_difference_as_percent_of_the_mean_size": 1.1, "mean_absolute_difference_in_changes_between_members_as_percent_of_their_mean_size": 1.9}, "PBEsol against r²SCAN": {"on_each_member's_sign": {"agree": 3, "disagree": 0}, "on_each_pair's_order": {"agree": 3, "disagree": 0}, "mean_difference": -0.187, "mean_absolute_difference_as_percent_of_the_mean_size": 4.0, "mean_absolute_difference_in_changes_between_members_as_percent_of_their_mean_size": 13.6}, "RPBE against r²SCAN": {"on_each_member's_sign": {"agree": 3, "disagree": 0}, "on_each_pair's_order": {"agree": 2, "disagree": 0, "too_close_to_tell": 1}, "mean_difference": -0.96, "mean_absolute_difference_as_percent_of_the_mean_size": 12.3, "mean_absolute_difference_in_changes_between_members_as_percent_of_their_mean_size": 26.8}, "HSE06 against r²SCAN": {"on_each_member's_sign": {"agree": 3, "disagree": 0}, "on_each_pair's_order": {"agree": 3, "disagree": 0}, "mean_difference": 0.0967, "mean_absolute_difference_as_percent_of_the_mean_size": 3.2, "mean_absolute_difference_in_changes_between_members_as_percent_of_their_mean_size": 10.4}}}]}